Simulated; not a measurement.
{"formula": "CuP10", "space_group": "P-1", "property": "Seebeck coefficient against doping and temperature", "of": {"carriers": "holes"}, "method": {"name": "Boltzmann equation at a constant relaxation time, on HSE06's bands with spin–orbit coupling, as our own script fitted them to its levels and r²SCAN's", "program": "The DFT code and BoltzTraP2 26.3.1", "known_error": "In our only tests with gaps over 1 eV in r²SCAN, on three oxides and TiCoSb, whose gaps reach 2.2 eV, it fell short of all 14 measured coefficients, typically by a third. Our checks add no k-points between the lines that a note describes, so a value can occasionally be off by several times what they show, above all where many bands cross near an edge, as in a supercell."}, "notes": ["Each mass is that of one parabolic band with as many holes and the same conductivity or Seebeck coefficient.", "While one sign of carrier conducts, the coefficient depends on how the relaxation time changes with energy, and not on its length. The second set of values has scattering in proportion to the density of states, which in doped crystals missed measurements by more, nearly always falling short, and sometimes had the wrong sign.", "The highest power factor is sought among the dopings of 10¹⁷ to 10²¹ per cm³ that give the coefficient the carriers' own sign, and leave the Fermi level within 0.5 eV of the gap.", "Doping only moves the Fermi level in the static crystal's bands, which is crude at 10²¹ per cm³. Phonon drag and polarons are left out, and whether the crystal can be so doped or so heated isn't calculated.", "The remaining notes are on the crystal's structure and ground state.", "The gap in r²SCAN+rVV10 is typically 20 to 30% too narrow, by our tests."], "caution": "Some of these results are doubtful; see the notes after them.", "structure": {"cell": {"a": 7.114, "b": 11.495, "c": 11.83, "alpha": 68.08, "beta": 83.5, "gamma": 84.02}, "sites": [["Cu", "2i", 0.2294, 0.1176, 0.468], ["Cu", "2i", 0.2262, 0.823, 0.7524], ["P", "2i", 0.0542, 0.3203, 0.9201], ["P", "2i", 0.0547, 0.5482, 0.6916], ["P", "2i", 0.0619, 0.8305, 0.462], ["P", "2i", 0.0672, 0.1018, 0.2005], ["P", "2i", 0.1626, 0.8968, 0.2638], ["P", "2i", 0.1672, 0.6307, 0.5004], ["P", "2i", 0.1725, 0.1276, 0.0086], ["P", "2i", 0.1848, 0.355, 0.7338], ["P", "2i", 0.2258, 0.4393, 0.9776], ["P", "2i", 0.2491, 0.2044, 0.259], ["P", "2i", 0.2504, 0.9054, 0.5453], ["P", "2i", 0.239, 0.6117, 0.795], ["P", "2i", 0.4796, 0.4271, 0.2918], ["P", "2i", 0.4892, 0.6497, 0.0567], ["P", "2i", 0.4766, 0.9063, 0.2677], ["P", "2i", 0.4881, 0.1594, 0.5327], ["P", "2i", 0.4794, 0.6381, 0.5127], ["P", "2i", 0.4849, 0.1471, 0.0131], ["P", "2i", 0.4925, 0.8862, 0.7923], ["P", "2i", 0.5002, 0.6278, 0.2487]], "relaxed_in": "r²SCAN+rVV10", "starting_structure": "a calculated one from the Materials Project"}, "values": {"net_doping_per_cm3": [1e+18, 1e+19, 1e+20, 1e+21], "seebeck_coefficient_microvolt_per_K": {"300 K": [617, 418, 219, 29], "600 K": [662, 464, 264, 61], "900 K": [686, 488, 289, 86]}, "seebeck_coefficient_with_scattering_by_density_of_states_microvolt_per_K": {"300 K": [609, 411, 212, 38], "600 K": [661, 462, 264, 72], "900 K": [688, 490, 292, 92]}, "seebeck_coefficient_by_axis_microvolt_per_K": {"best conducting": {"300 K": [613, 415, 216, 22], "600 K": [656, 458, 258, 53], "900 K": [680, 481, 282, 78]}, "second": {"300 K": [629, 431, 233, 49], "600 K": [680, 482, 283, 77], "900 K": [703, 505, 305, 99]}, "third": {"300 K": [null, null, null, 43], "600 K": [null, null, null, 102], "900 K": [738, 543, 346, 173]}}, "conductivity_over_relaxation_time_1e18_per_ohm_m_s": {"300 K": [0.023, 0.23, 2.3, 17], "600 K": [0.02, 0.19, 1.9, 14], "900 K": [0.017, 0.16, 1.6, 13]}, "conductivity_over_relaxation_time_by_axis_1e18_per_ohm_m_s": {"best conducting": {"300 K": [0.055, 0.55, 5.4, 36], "600 K": [0.045, 0.44, 4.3, 30], "900 K": [0.037, 0.37, 3.6, 26]}, "second": {"300 K": [0.014, 0.14, 1.4, 13], "600 K": [0.013, 0.13, 1.3, 12], "900 K": [0.012, 0.12, 1.2, 10]}, "third": {"300 K": [null, null, null, 0.84], "600 K": [null, null, null, 0.77], "900 K": [0.00085, 0.0085, 0.084, 0.86]}}, "undoped_seebeck_coefficient_microvolt_per_K": {"900 K": -288}, "undoped_seebeck_coefficient_with_scattering_by_density_of_states_microvolt_per_K": {"900 K": -430}, "undoped_seebeck_coefficient_by_axis_microvolt_per_K": {"best conducting": {"900 K": -198}, "second": {"900 K": -224}, "third": {"900 K": -913}}, "undoped_conductivity_over_relaxation_time_1e18_per_ohm_m_s": {"900 K": 0.00042}, "undoped_conductivity_over_relaxation_time_by_axis_1e18_per_ohm_m_s": {"best conducting": {"900 K": 0.00076}, "second": {"900 K": 0.00036}, "third": {"900 K": 0.00015}}, "undoped_carriers_of_each_sign_per_cm3": {"900 K": 9300000000000000.0}, "fermi_level_below_the_valence_band_top_eV": {"300 K": [-0.13, -0.07, -0.01, 0.12], "600 K": [-0.31, -0.19, -0.06, 0.12], "900 K": [-0.5, -0.32, -0.13, 0.11]}, "conductivity_mass_in_electron_masses": {"300 K": [1.2, 1.2, 1.2, 1.7], "600 K": [1.4, 1.4, 1.5, 2.0], "900 K": [1.7, 1.7, 1.7, 2.3]}, "seebeck_mass_in_electron_masses": {"300 K": [2.6, 2.6, 2.4, 0.97], "600 K": [1.8, 1.8, 1.8, 1.0], "900 K": [1.5, 1.5, 1.4, 1.0]}, "highest_power_factor_over_relaxation_time_1e10_W_per_m_K2_s": {"300 K": 12, "600 K": 16, "900 K": 17}, "doping_at_that_power_factor_per_cm3": {"300 K": 2e+20, "600 K": 2e+20, "900 K": 3e+20}, "seebeck_coefficient_at_that_power_factor_microvolt_per_K": {"300 K": 176, "600 K": 187, "900 K": 191}, "gap_of_these_bands_eV": 1.67}, "ground_state": {"method": "r²SCAN+rVV10", "program": "dft", "energy_above_hull_meV_per_atom": 0, "magnetic_order": "none"}, "notes_on_the_results": {"notes": ["The bands are r²SCAN's, corrected by a fit to HSE06's own levels at 36 k-points. Near the edges the fit misses a point that is left out of it by about 5 meV, on average.", "The bands have a gap of 1.67 eV, against a gap of 1.16 eV in r²SCAN with spin–orbit coupling.", "Within 0.3 eV of their top, the valence bands have maxima at the zone-boundary point k = (0, 0, 0.5) (one valley). Here k is in the reciprocal axes of the conventional cell. Valleys with a barrier of under 15 meV between them count as one. Where two bands cross, the interpolation can make the crossing look like a valley.", "The sums count the calculated bands' states within 1.2 eV of the band edges, with BoltzTraP2's limit on the Fermi function's argument (fd._FD_XMAX) set to 60. For the second set, our script finds the mean squared velocity at each energy in bins of 0.005 meV, on up to eight randomly shifted k-meshes.", "BoltzTraP2 interpolated the bands from 1,204 k-points that symmetry leaves distinct, and misses further points near the edges by about 2 meV. The crystal's lattice planes lie up to 10.9 Å apart, so each k-point near a band edge was put on a line of 12 across the zone, at right angles to those planes. As a check, the sums were repeated with lines of half as many, and with a Fourier series that is smoother from one line to the next, each time with other random shifts. That changes the given tables of Seebeck coefficients and conductivities by 3% or less, with a coefficient's size taken as at least 86 μV/K and at most 500. The values along an axis are null wherever it conducts under 2% as well as the best, since the fit's errors of a few meV can exceed the bands' own dispersion along it.", "The undoped values hang on the gap, and the coefficient above all on the assumption that electrons and holes have the same relaxation time. At 900 K they hold only for a perfect crystal, since a real one's defects can outnumber so few carriers. At 300 and 600 K so few carriers cross the gap that they aren't given.", "The values without an axis are for grains of all orientations side by side. In so low a symmetry the axes are the conductivity's principal ones, which are found anew at each doping and temperature. It can conduct under 5% as well along the third as it does at best, so the coefficient there is of little use."]}, "run_times": {"this_property": ["r²SCAN single point, 2 runs (44 atoms): 15 s (12 k-points) and 27 s (54 k-points) on 16 vCPUs (AMD EPYC).", "r²SCAN single point with band energies, 3 runs (44 atoms, 12 k-points): from 28 s (bands at 45 k-points) to 51 s (bands at 84 k-points) on 16 vCPUs (AMD EPYC), summing to 1.9 min.", "r²SCAN+SOC single point with band energies, 15 runs (44 atoms, 12 k-points): from 27 s (bands at 6 k-points) to 3.9 min (bands at 44 k-points) on 16 vCPUs (Intel Xeon), summing to 34 min.", "Gaussian-process model of a hybrid's correction to the bands, 3 runs: 6 to 7 s each on 4 vCPUs (Intel Xeon), summing to 19 s.", "HSE06+SOC single point with band energies, 5 runs (44 atoms, 8 k-points, bands at 6 k-points, light settings): 14 to 28 min each on 8 vCPUs (Intel Xeon), summing to 1.8 h.", "r²SCAN+SOC single point with band energies, 14 runs (44 atoms, 12 k-points): from 2.0 min to 5.7 min (both of those: bands at 52 k-points) on 16 vCPUs (Intel Xeon), summing to 48 min.", "BoltzTraP2, band interpolation and Boltzmann transport, 3 runs (44 atoms, 24 bands): from 14 s to 21 s (both of those: 1,204 irreducible k-points) on 4 vCPUs, summing to 51 s.", "BoltzTraP2, band interpolation and search for valleys (44 atoms, 24 bands, 486 irreducible k-points): 4 s on 4 vCPUs (AMD EPYC).", "Together these used 37 vCPU-hours."]}}